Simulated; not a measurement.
{"formula": "PtSnTe", "space_group": "P2_13", "property": "dielectric response", "method": {"name": "r²SCAN perturbation theory, at 0 K", "program": "dft"}, "notes": ["The indices and the reflectance, at normal incidence, hold well below the gap and above the vibrations, and the polarisability is by Clausius and Mossotti's relation.", "Tensors have x along a and y in the plane of a and b, and a Born tensor is that of the atom at its site's listed position, with a row for each direction of the field.", "The listed frequencies are harmonic, at Γ and transverse, with each degenerate set given once. Stability away from Γ wasn't calculated.", "The static permittivity is for a cell that keeps its shape, so it leaves out any part from a piezoelectric strain.", "The values leave out spin–orbit coupling."], "caution": "Some of these results are doubtful; see the notes after them.", "structure": {"cell": {"a": 6.544}, "sites": [["Pt", "4a", 0.2533, 0.2533, 0.2533], ["Sn", "4a", 0.8761, 0.8761, 0.8761], ["Te", "4a", 0.6231, 0.6231, 0.6231]], "relaxed_in": "r²SCAN", "starting_structure": "a calculated one from the Materials Project"}, "values": {"static_permittivity": 36.9, "electronic_permittivity": 28.8, "ionic_permittivity": 8.1, "refractive_index": 5.37, "principal_refractive_indices": [5.37, 5.37, 5.37], "birefringence": 0.0, "reflectance_below_the_gap": 0.471, "electronic_polarisability_Å3_per_formula_unit": 15.1, "static_permittivity_tensor": [[36.9, 0, 0], [0, 36.9, 0], [0, 0, 36.9]], "electronic_permittivity_tensor": [[28.8, 0, 0], [0, 28.8, 0], [0, 0, 28.8]], "born_charges_e": [{"site": "Pt", "mean": -3.75, "tensor": [[-3.75, -0.22, -1.17], [-1.17, -3.75, -0.22], [-0.22, -1.17, -3.75]]}, {"site": "Sn", "mean": 4.24, "tensor": [[4.24, 0.04, 0.07], [0.07, 4.24, 0.04], [0.04, 0.07, 4.24]]}, {"site": "Te", "mean": -0.48, "tensor": [[-0.48, -0.02, 0.8], [0.8, -0.48, -0.02], [-0.02, 0.8, -0.48]]}], "infrared_active_frequencies_cm-1": [76, 112, 127, 137, 160, 170, 176, 180], "permittivity_that_each_adds": [1.11, 0.06, 2.63, 1.04, 0.16, 1.81, 0.23, 1.06], "other_optical_frequencies_cm-1": [80, 83, 126, 128, 156, 176], "highest_polar_longitudinal_frequency_cm-1": 187}, "ground_state": {"method": "r²SCAN", "program": "dft", "energy_above_hull_meV_per_atom": 14, "magnetic_order": "none"}, "notes_on_the_results": {"notes": ["The k-mesh may be coarse for the vibrations. It wasn't refined further, since a small error in their forces would change the static permittivity by under 4%.", "The least direct gap is only 0.44 eV in r²SCAN, whose gaps are usually too narrow, so the electronic permittivity and the figures that grow with it may be too large. In our tests r²SCAN's ε∞ was 7% above measurement in GaAs, but 29% in Cu₂O, whose band edge has d states.", "Of the 8.10 that the ions add to the mean permittivity, 2.63 comes from the vibration at 127 cm⁻¹ (kinetic energy 70% Pt, 18% Te and 12% Sn), 1.81 from that at 170 cm⁻¹ (46% Sn, 30% Te and 24% Pt) and 1.11 from that at 76 cm⁻¹ (41% Pt, 32% Sn and 27% Te). The polar vibrations' mean frequency, weighted by what each adds and taken over inverse squares, is 124 cm⁻¹.", "The lowest optical vibration's kinetic energy is 41% Pt, 32% Sn and 27% Te, and the highest one's 40% Sn, 30% Te and 30% Pt.", "With so narrow a gap the electronic permittivity can be far off.", "The remaining notes are on the crystal's structure and ground state.", "The crystal lies 14 meV per atom above another structure of this formula, one built by analogy in space group Pbca.", "Without spin–orbit coupling, a narrow gap in r²SCAN of a compound of Sb, Te, Hg or Tl can be too wide as well as too narrow."], "on_the_method": {"known_error": "In our tests against measurements, in r²SCAN, electronic permittivities over 5, in transition metals' compounds, were typically 16% too high (12 crystals), and static ones from 20 to 40 were 16% off (20, mostly measured at room temperature)."}}, "run_times": {"this_property": ["r²SCAN DFPT Γ-point phonons, permittivity and Born charges with their ground state (12 atoms, 128 k-points, 686-point k-mesh for the density and further k-points of its own for the field's response): 6.2 min on 4 vCPUs (Intel Xeon 6975P-C)."]}}